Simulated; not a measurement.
{"formula": "AlH3", "space_group": "R-3c", "property": "relaxed structure and ground state", "method": {"name": "B3LYP", "program": "dft", "in_general": "The crystal is relaxed with density functional theory in a plane-wave PAW code, using B3LYP, a hybrid functional that was fitted to molecules, with a fifth of exact exchange, with spin. DFT starts from a learned potential's guess (PET-MAD or PET-OMat) where that lies near the starting structure, and from the starting structure too where the guess goes far. A few collinear magnetic orders are tried wherever a moment survives, and the relaxation keeps the starting symmetry unless such an order lowers it. All this is at 0 K, for perfectly ordered crystals, without zero-point energy, spin–orbit coupling, a Hubbard U or long-range dispersion forces. Here r²SCAN relaxes each crystal first and searches its magnetic orders. B3LYP then relaxes it again on a coarser k-mesh, and its energy is corrected to the usual mesh by the change that r²SCAN shows between the two. In HSE06, where we tested it, that leaves an error of about 2 meV per atom in an insulator, and up to 20 in a metal. Where both functionals give a crystal no moments and a gap of over 0.15 eV, and r²SCAN shows that the coarser mesh displaces its structure, that is corrected in the same way."}, "structure": {"cell": {"a": 4.644, "c": 11.751}, "sites": [["Al", "6b", 0, 0, 0], ["H", "18e", 0.4192, 0, 0.25]], "relaxed_in": "B3LYP", "starting_structure": "a calculated one from the Materials Project", "before_relaxation": {"space_group": "R-3c", "cell": {"a": 4.407, "c": 11.711}, "sites": [["Al", "6b", 0, 0, 0], ["H", "18e", 0.3674, 0, 0.25]]}}, "values": {"volume_Å3_per_atom": 9.14, "density_g_per_cm3": 1.36, "formation_energy_eV_per_atom": -0.158, "band_gap_eV": 3.08, "least_direct_gap_eV": 3.41, "magnetic_order": "none"}, "notes_on_the_results": {"notes": ["Relaxed AlH₃: space group R-3c, 8 atoms in the primitive cell, 9.14 Å³ per atom, 1.36 g/cm³", "Neighbours: Al has 6 H at 1.70 Å [AlH₆ octahedron]. H has 2 Al at 1.70 Å (155° apart). The shortest Al–Al distance is 3.32 Å.", "Formation energy: −0.158 eV per atom, from fcc Al (space group Fm-3m) and H₂ molecules.", "Magnetism: no moments.", "r²SCAN had relaxed the crystal to 8.34 Å³ per atom.", "Band gap (B3LYP): 3.08 eV, indirect, from the zone-boundary point k = (0, 0.5, 1) to Γ. The least direct gap is 3.41 eV, at Γ. On this structure r²SCAN's gap is 2.10 eV, and its least direct gap is 2.41 eV. Here k is in the reciprocal axes of the conventional cell."]}, "run_times": {"this_calculation": ["r²SCAN single point, 4 runs (8 atoms): from 3 s (50 k-points) to 5 s (9×9×9 k-mesh) on 4 vCPUs (AMD EPYC), summing to 16 s.", "r²SCAN relaxation (8 atoms, 5×5×5 k-mesh, 6 steps): 6 s on 4 vCPUs (AMD EPYC).", "B3LYP relaxation (8 atoms, 50 k-points, 7 steps): 10 s on 16 vCPUs (AMD EPYC).", "r²SCAN single point with band energies, 2 runs (8 atoms, 5×5×5 k-mesh): 3 s (bands at 19 k-points) and 4 s (bands at 101 k-points) on 4 vCPUs (AMD EPYC).", "B3LYP single point with band energies (8 atoms, 5×5×5 k-mesh, bands at 1 k-point): 12 s on 16 vCPUs (Intel Xeon).", "Together these used 7.8 vCPU-minutes."]}}